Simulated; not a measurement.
{"formula": "La3Ir4Ga7", "space_group": "C2/m", "property": "relaxed structure and formation energy", "method": {"name": "r²SCAN", "program": "dft", "known_error": "On alloys and other crystals with few anions or none in our tests, it missed measured formation enthalpies by 0.05 eV per atom and volumes by 1.5% on average. Its competing phases and elements may have used any of our builds. Put on one zero, their energies agreed within 0.13 meV per atom in nine of ten, but about one magnetic run in fifty ended in another state."}, "notes": ["A learned potential took the relaxation's first steps, and DFT finished it. No distortion of lower symmetry was looked for, except any that an order of spins or orbitals brings, so the crystal may be unstable against one.", "The values with spin–orbit coupling rest on a further run, with no atom moved. All the others leave it out.", "The hull is built from a list of measured and predicted phases of these elements, in the same method. Most of those were relaxed by a learned potential and then loosely by DFT, which in a few left the potential's cell as it was.", "In our tests the cohesive energies of 22 transition metals missed by 0.4 eV per atom on average, and a compound carries its elements' errors in proportion.", "The states at the Fermi level are averaged over about 0.1 eV.", "A label such as La1 counts that element's sites, in the structure's order.", "The formation energy is relative to double hcp La, fcc Ir and α-Ga.", "Our list of phases has no other structure of this formula, so none was compared."], "structure": {"cell": {"a": 16.186, "b": 4.302, "c": 9.334, "beta": 123.49}, "sites": [["La", "2a", 0, 0, 0], ["La", "4i", 0.3057, 0, 0.2855], ["Ir", "4i", 0.1108, 0, 0.8372], ["Ir", "4i", 0.3412, 0, 0.7116], ["Ga", "2c", 0, 0, 0.5], ["Ga", "4i", 0.1638, 0, 0.4321], ["Ga", "4i", 0.3309, 0, 0.9758], ["Ga", "4i", 0.4937, 0, 0.7045]], "relaxed_in": "r²SCAN", "before_relaxation": {"source": "a calculated one from the Alexandria database", "space_group": "C2/m", "cell": {"a": 16.093, "b": 4.336, "c": 9.455, "beta": 123.63}, "sites": [["La", "2a", 0, 0, 0], ["La", "4i", 0.3076, 0, 0.2951], ["Ir", "4i", 0.1144, 0, 0.8408], ["Ir", "4i", 0.3413, 0, 0.715], ["Ga", "2c", 0, 0, 0.5], ["Ga", "4i", 0.1607, 0, 0.4297], ["Ga", "4i", 0.3219, 0, 0.9718], ["Ga", "4i", 0.497, 0, 0.7119]]}}, "values": {"formation_energy_eV_per_atom": -0.737, "energy_above_hull_meV_per_atom": 94, "cohesive_energy_eV_per_atom": 5.03, "band_gap_eV": 0.0, "states_at_fermi_level_per_eV_per_atom": 0.47, "unenhanced_sommerfeld_coefficient_mJ_per_K2_per_mol_of_atoms": 1.11, "density_g_per_cm3": 10.25, "volume_Å3_per_atom": 19.36, "magnetic_order": "none", "formation_energy_with_spin_orbit_eV_per_atom": -0.728, "band_gap_with_spin_orbit_eV": 0.0, "states_at_fermi_level_with_spin_orbit_per_eV_per_atom": 0.49, "dimensions_of_bonding": 3, "is_polar": false, "nearest_neighbours_Å": {"Ir–Ga": 2.51, "La–Ir": 2.92}, "neighbours": {"La1": "6 Ir (2 at 2.92 and 4 at 3.29 Å, the nearest two 180° apart) and 10 Ga (6 at 3.39 and 4 at 3.46 Å)", "La2": "4 Ir (2 at 3.08 and 2 at 3.22 Å) and 10 Ga at 3.08 to 3.40 Å", "Ir1": "6 Ga (5 at 2.60 to 2.68 and 1 at 3.04 Å) and 3 La (1 at 2.92 and 2 at 3.08 Å)", "Ir2": "5 Ga (3 at 2.51, 1 at 2.56 and 1 at 2.60 Å) and 4 La (2 at 3.22 and 2 at 3.29 Å)", "Ga1": "2 Ir at 2.63 Å (180° apart), 6 Ga (4 at 2.91 and 2 at 3.05 Å) and 4 La at 3.40 Å [distorted cuboctahedron]", "Ga2": "3 Ir (2 at 2.51 and 1 at 2.60 Å), 5 Ga (2 at 3.03, 1 at 3.05 and 2 at 3.18 Å) and 4 La (2 at 3.22, 1 at 3.26 and 1 at 3.39 Å)", "Ga3": "4 Ir (1 at 2.56, 2 at 2.60 and 1 at 3.04 Å), 1 Ga at 2.76 Å and 5 La (2 at 3.08, 1 at 3.13 and 2 at 3.39 Å)", "Ga4": "3 Ir (1 at 2.51 and 2 at 2.68 Å), 5 Ga (1 at 2.76, 2 at 2.91 and 2 at 3.03 Å) and 4 La (1 at 3.20, 1 at 3.38 and 2 at 3.46 Å)"}, "lowest_mixture_of_other_formulas": [{"formula": "La2Ir3Ga5", "space_group": "Ibam", "share_of_atoms": 0.893, "formation_energy_eV_per_atom": -0.831, "structure_is_from": "Alexandria"}, {"formula": "LaGa2", "space_group": "P6/mmm", "share_of_atoms": 0.054, "formation_energy_eV_per_atom": -0.819, "structure_is_from": "the Materials Project"}, {"formula": "LaIrGa", "space_group": "Pnma", "share_of_atoms": 0.054, "formation_energy_eV_per_atom": -0.853, "structure_is_by_analogy": true}], "energy_above_that_mixture_meV_per_atom": 94}, "notes_on_the_results": {"notes": ["No lower state came from starting with parallel or opposed spins."]}, "run_times": {"relaxation_and_ground_state": ["The learned potential PET-MAD, first guess at the structure, which DFT may not use (14 atoms): 12 s on 4 vCPUs (AMD EPYC).", "r²SCAN single point, 3 runs (14 atoms): from 12 s (135 k-points, light settings) to 28 s (40 k-points, spin-polarised) on 4 vCPUs, summing to 56 s.", "r²SCAN single point, 10 runs: from 10 s (14 atoms, 160 k-points, light settings) to 38 s (14 atoms, 135 k-points, spin-polarised, light settings) on 16 vCPUs, summing to 3.6 min.", "r²SCAN relaxation (14 atoms, 135 k-points, 8 steps): 24 s on 16 vCPUs (AMD EPYC).", "r²SCAN single point with band energies (14 atoms, 189 k-points, bands at 270 k-points): 35 s on 16 vCPUs (AMD EPYC).", "r²SCAN single point with density of states (14 atoms, 81 k-points, 648-point k-mesh for the density of states): 18 s on 16 vCPUs (AMD EPYC).", "r²SCAN+SOC single point with density of states (14 atoms, 81 k-points, 648-point k-mesh for the density of states): 51 s on 16 vCPUs (AMD EPYC).", "Together these used 97 vCPU-minutes."]}}